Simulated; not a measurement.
{"formula": "Li3PaSn2Te6", "space_group": "C2/m", "property": "orbital make-up of the electronic states", "method": {"name": "r²SCAN+rVV10, with Löwdin's projections of the states", "program": "our DFT code", "known_error": "In our tests on 61 crystals, our DFT code and VASP agreed within 0.05 eV on a centre and 1 point on a share nine times in ten, but another choice of orbitals often changes a share by 10 to 60% of itself, and typically moves a centre by 0.1 eV, or by 0.3 for an early metal's d and 0.7 for a metal's p."}, "notes": ["Our DFT code projects the states on free atoms' orbitals, made orthogonal by Löwdin's method, and our own script averages over energy, so counts and shares are approximate.", "A shell's centre is the mean energy of the middle 80% of its filled states, over all its element's atoms, and its marks are the means around their 10% and 90% points. Its count includes its share of the bonds, so a formally empty shell has one too.", "Energies are from the valence-band top, and states are counted down to −12 eV, or −17 for Pa 6d, Sn 5s, Sn 5p, Te 5s and Te 5p. A shell may have gaps between its marks, so its centre is a mean and needn't be a level. Weight in a distant band can pull a mark far out, and the centre too.", "In reality the 5f states of Pa are much changed by spin–orbit coupling and by correlation, which are left out, so their figures are only a rough guide.", "The shares of the highest filled and the lowest empty state are means over any states that are degenerate with them. Those within 0.3 eV can differ, since a flatter band nearby can outweigh that state.", "The rest of the states lies in shells that aren't named, such as most elements' outer s, or in no orbital, as between the atoms. Most metals' empty p shells aren't projected on, so their neighbours' counts and shares take in part of that weight.", "The d shell of Pa is wide enough to take in part of the neighbours' states, so its weight in the filled states can be too high.", "These states are calculated without spin–orbit coupling, which would split Sn 5p and Te 5p.", "The remaining notes are on the crystal's structure and ground state.", "Few compounds of Pa have been made, so a missing competing phase is likelier than usual.", "Without spin–orbit coupling, a narrow gap in r²SCAN+rVV10 of a compound of Sb, Te, Hg or Tl can be too wide as well as too narrow.", "With spin–orbit coupling a gap in r²SCAN+rVV10 is usually too narrow, so it needn't be nearer the real one than the gap without."], "structure": {"cell": {"a": 7.675, "b": 13.314, "c": 7.292, "beta": 110.57}, "sites": [["Li", "2a", 0, 0, 0], ["Li", "4g", 0, 0.3303, 0], ["Pa", "2d", 0, 0.5, 0.5], ["Sn", "4h", 0, 0.1663, 0.5], ["Te", "4i", 0.2635, 0, 0.7523], ["Te", "8j", 0.2456, 0.34, 0.7569]], "relaxed_in": "r²SCAN+rVV10", "starting_structure": "a calculated one from the Alexandria database"}, "values": {"filled_shells": {"Pa 6d": {"electrons_per_atom": 2.9, "centre_eV": null, "lower_mark_eV": null, "upper_mark_eV": -1.0}, "Pa 5f": {"electrons_per_atom": 1.7, "centre_eV": -1.38, "lower_mark_eV": -3.0, "upper_mark_eV": -0.3}, "Sn 5s": {"electrons_per_atom": 1.9, "centre_eV": -5.71, "lower_mark_eV": -9.1, "upper_mark_eV": -0.6}, "Sn 5p": {"electrons_per_atom": 1.9, "centre_eV": null, "lower_mark_eV": null, "upper_mark_eV": -1.9}, "Te 5s": {"electrons_per_atom": 1.7, "centre_eV": -10.95, "lower_mark_eV": -11.5, "upper_mark_eV": -8.6}, "Te 5p": {"electrons_per_atom": 4.5, "centre_eV": -2.42, "lower_mark_eV": -4.4, "upper_mark_eV": -1.0}}, "shares_within_0.3_eV_of_the_valence_band_top_percent": {"Te 5p": 50, "Pa 5f": 21, "Sn 5s": 20, "Pa 6d": 4, "Sn 5p": 2, "Te 5s": 1, "the rest": 2}, "shares_within_0.3_eV_of_the_conduction_band_bottom_percent": {"Pa 5f": 92, "Te 5p": 4, "Sn 5p": 2, "the rest": 1}, "shares_of_the_highest_filled_state_percent": {"Te 5p": 42, "Pa 5f": 37, "Sn 5s": 19, "the rest": 2}, "shares_of_the_lowest_empty_state_percent": {"Pa 5f": 94, "Sn 5p": 5, "Te 5p": 1, "the rest": 1}}, "ground_state": {"method": "r²SCAN+rVV10", "program": "our DFT code", "energy_above_hull_meV_per_atom": 15, "magnetic_order": "none"}, "notes_on_the_results": {"notes": ["Part of Pa 6d lies far down, among the s bands, which pull its lower mark down to −11.0 eV, and can pull its centre too, which comes out at −3.70 eV, so neither is given as a value.", "Part of Sn 5p lies far down, among the s bands, which pull its lower mark down to −10.8 eV, and can pull its centre too, which comes out at −4.00 eV, so neither is given as a value."]}, "run_times": {"this_property": ["Our DFT code, r²SCAN+rVV10 single point with density of states (12 atoms, 5×5×5 k-mesh, 648-point k-mesh for the density of states): 58 s on 16 vCPUs (Intel Xeon)."]}}